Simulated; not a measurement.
{"series": "Ti on Sc's site in different crystals", "what_changes": "the host, in order of its band gap", "about": "These values are gathered from the members' own records, and the series may have further members that aren't given here. A pair of members is compared in the methods that have both. The methods disagree on it if two put it in opposite orders, each by more than any stated margin, and it's otherwise too close to tell if one is within that margin. Signs are counted likewise. A percentage is null where the mean size is within the margin. Agreement between methods doesn't show that they're right.", "quantities": [{"quantity": "the donor level, at which it stops being positive, in eV below the conduction-band bottom", "methods_and_checks": ["Each member is one guest atom in a supercell at one k-point, corrected for the cell's size, and usually by a larger cell in r²SCAN, which in narrow gaps has four. With VASP its structures were searched for in PBEsol and relaxed in r²SCAN, with rVV10 where that is named. The hybrids HSE06 and DD-RSH-CAM, in our DFT code, start mainly from those and from each other's, and r²SCAN's levels are set against HSE06's band edges, so the three aren't independent. Spin–orbit coupling is left out. Where an element has several sites, members may be on different ones. A value that isn't settled is left out, and the members' own records have further doubts. On 104 measured levels r²SCAN was 14% of the gap off on average, which passed our mark. It missed on 3d metals on a site and in Ge. On 105 measured levels HSE06 was 13% of the gap off on average, which passed our mark. It missed on 3d metals on a site, on interstitials and in Ge. On 98 measured levels DD-RSH-CAM was 16% of the gap off on average, which passed our mark. It missed on 3d metals on a site, on interstitials, in Ge, on single acceptors, on interstitial hydrogen and on 3d metals. The tests of the method as it's run here weren't blind: the calculation, and our rules for which values count, were refined after results on those cases had been seen, though nothing was fitted to them. In earlier blind tests against measurement, all three passed our mark on hydrogen and missed it on single donors, and r²SCAN passed it on 3d metals and missed it on single acceptors. A level in the gap is never negative, so the tally of signs says nothing here."], "members": [{"member": "Sc2O3 (Ia-3)", "r²SCAN": 1.75, "HSE06": 2.0, "DD-RSH-CAM": 3.02}, {"member": "ScAl7N8 (Cm)", "r²SCAN": 1.2, "HSE06": 1.51, "DD-RSH-CAM": 1.85}], "agreement": {"margin": 0.05, "all methods": {"on_each_member's_sign": {"agree": 2, "disagree": 0}, "on_each_pair's_order": {"agree": 1, "disagree": 0}}, "HSE06 against r²SCAN": {"on_each_member's_sign": {"agree": 2, "disagree": 0}, "on_each_pair's_order": {"agree": 1, "disagree": 0}, "mean_difference": 0.28, "mean_absolute_difference_as_percent_of_the_mean_size": 19.0, "mean_absolute_difference_in_changes_between_members_as_percent_of_their_mean_size": 10.9}, "DD-RSH-CAM against r²SCAN": {"on_each_member's_sign": {"agree": 2, "disagree": 0}, "on_each_pair's_order": {"agree": 1, "disagree": 0}, "mean_difference": 0.96, "mean_absolute_difference_as_percent_of_the_mean_size": 65.1, "mean_absolute_difference_in_changes_between_members_as_percent_of_their_mean_size": 112.7}}}, {"quantity": "the acceptor level, at which it turns negative, in eV above the valence-band top", "methods_and_checks": ["Each member is one guest atom in a supercell at one k-point, corrected for the cell's size, and usually by a larger cell in r²SCAN, which in narrow gaps has four. With VASP its structures were searched for in PBEsol and relaxed in r²SCAN, with rVV10 where that is named. The hybrids HSE06 and DD-RSH-CAM, in our DFT code, start mainly from those and from each other's, and r²SCAN's levels are set against HSE06's band edges, so the three aren't independent. Spin–orbit coupling is left out. Where an element has several sites, members may be on different ones. A value that isn't settled is left out, and the members' own records have further doubts. On 104 measured levels r²SCAN was 14% of the gap off on average, which passed our mark. It missed on 3d metals on a site and in Ge. On 105 measured levels HSE06 was 13% of the gap off on average, which passed our mark. It missed on 3d metals on a site, on interstitials and in Ge. On 98 measured levels DD-RSH-CAM was 16% of the gap off on average, which passed our mark. It missed on 3d metals on a site, on interstitials, in Ge, on single acceptors, on interstitial hydrogen and on 3d metals. The tests of the method as it's run here weren't blind: the calculation, and our rules for which values count, were refined after results on those cases had been seen, though nothing was fitted to them. In earlier blind tests against measurement, all three passed our mark on hydrogen and missed it on single donors, and r²SCAN passed it on 3d metals and missed it on single acceptors. A level in the gap is never negative, so the tally of signs says nothing here."], "members": [{"member": "Sc2O3 (Ia-3)", "r²SCAN": 5.21, "HSE06": 5.38, "DD-RSH-CAM": 6.29}, {"member": "ScAl7N8 (Cm)", "r²SCAN": 5.18, "HSE06": 5.14, "DD-RSH-CAM": 5.67}], "agreement": {"margin": 0.05, "all methods": {"on_each_member's_sign": {"agree": 2, "disagree": 0}, "on_each_pair's_order": {"agree": 0, "disagree": 0, "too_close_to_tell": 1}}, "HSE06 against r²SCAN": {"on_each_member's_sign": {"agree": 2, "disagree": 0}, "on_each_pair's_order": {"agree": 0, "disagree": 0, "too_close_to_tell": 1}, "mean_difference": 0.065, "mean_absolute_difference_as_percent_of_the_mean_size": 2.0, "mean_absolute_difference_in_changes_between_members_as_percent_of_their_mean_size": null}, "DD-RSH-CAM against r²SCAN": {"on_each_member's_sign": {"agree": 2, "disagree": 0}, "on_each_pair's_order": {"agree": 0, "disagree": 0, "too_close_to_tell": 1}, "mean_difference": 0.785, "mean_absolute_difference_as_percent_of_the_mean_size": 15.1, "mean_absolute_difference_in_changes_between_members_as_percent_of_their_mean_size": null}}}, {"quantity": "formation energy from the elements at 0 K, with the Fermi level in mid-gap, in eV", "methods_and_checks": ["The guest comes from its element at 0 K, and any atom that it replaces returns to its own, so no compound limits their chemical potentials. The Fermi level is in the middle of HSE06's gap, and each method has its own lowest charge there. The elements have r²SCAN's structures and magnetic orders in each method, but for weak moments and moves worth under 0.05 eV, and any change that r²SCAN found in a larger supercell is added in each. Unless it's noted otherwise, the r²SCAN and rev-vdW-DF2 values are VASP's, shifted by our DFT code's difference from it on single points in r²SCAN. The HSE06 value comes from the same code and supercells as its levels, with no dispersion forces. The rev-vdW-DF2 value comes from single points in VASP on r²SCAN's structures and spins, at each charge within 0.5 eV of the lowest in r²SCAN. HSE06's and rev-vdW-DF2's formation energies haven't been checked against measurements."], "members": [{"member": "Sc2O3 (Ia-3)", "note": "HSE06's value rests on elemental Sc and Ti, and a hybrid is poorly suited to a metal with partly filled d bands.", "r²SCAN": 0.79, "HSE06": 0.74, "rev-vdW-DF2": 0.95}, {"member": "ScAl7N8 (Cm)", "note": "HSE06's value rests on elemental Sc and Ti, and a hybrid is poorly suited to a metal with partly filled d bands.", "r²SCAN": -0.17, "HSE06": -0.14, "rev-vdW-DF2": -0.04}], "agreement": {"margin": 0.1, "all methods": {"on_each_member's_sign": {"agree": 1, "disagree": 0, "too_close_to_tell": 1}, "on_each_pair's_order": {"agree": 1, "disagree": 0}}, "HSE06 against r²SCAN": {"on_each_member's_sign": {"agree": 2, "disagree": 0}, "on_each_pair's_order": {"agree": 1, "disagree": 0}, "mean_difference": -0.01, "mean_absolute_difference_as_percent_of_the_mean_size": 8.3, "mean_absolute_difference_in_changes_between_members_as_percent_of_their_mean_size": 8.3}, "rev-vdW-DF2 against r²SCAN": {"on_each_member's_sign": {"agree": 1, "disagree": 0, "too_close_to_tell": 1}, "on_each_pair's_order": {"agree": 1, "disagree": 0}, "mean_difference": 0.145, "mean_absolute_difference_as_percent_of_the_mean_size": 30.2, "mean_absolute_difference_in_changes_between_members_as_percent_of_their_mean_size": 3.1}}}]}